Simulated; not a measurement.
{"formula": "YMg11Zn", "space_group": "C2/m", "property": "relaxed structure and formation energy", "method": {"name": "r²SCAN", "program": "dft", "known_error": "On alloys and other crystals with few anions or none in our tests, it missed measured formation enthalpies by 0.05 eV per atom and volumes by 1.5% on average. Its competing phases and elements may have used any of our builds. Put on one zero, their energies agreed within 0.13 meV per atom in nine of ten, but about one magnetic run in fifty ended in another state."}, "notes": ["A learned potential took the relaxation's first steps, and DFT finished it. No distortion of lower symmetry was looked for, except any that an order of spins or orbitals brings, so the crystal may be unstable against one.", "The hull is built from a list of measured and predicted phases of these elements, in the same method. Most of those were relaxed by a learned potential and then loosely by DFT, which in a few left the potential's cell as it was.", "In our tests the cohesive energies of 22 transition metals missed by 0.4 eV per atom on average, and a compound carries its elements' errors in proportion.", "The states at the Fermi level are averaged over about 0.1 eV.", "A label such as Mg1 counts that element's sites, in the structure's order.", "The formation energy is relative to hcp Y (ferromagnetic in r²SCAN, unlike the real metal; the moments lower that metal by about 40 meV per Y atom), hcp Mg and hcp Zn.", "Our list of phases has no other structure of this formula, so none was compared."], "values": {"formation_energy_eV_per_atom": -0.053, "energy_above_hull_meV_per_atom": 23, "cohesive_energy_eV_per_atom": 1.93, "band_gap_eV": 0.0, "states_at_fermi_level_per_eV_per_atom": 0.36, "unenhanced_sommerfeld_coefficient_mJ_per_K2_per_mol_of_atoms": 0.84, "density_g_per_cm3": 2.39, "volume_Å3_per_atom": 22.53, "magnetic_order": "none", "dimensions_of_bonding": 3, "is_polar": false, "nearest_neighbours_Å": {"Mg–Zn": 2.85, "Mg–Mg": 2.86, "Y–Mg": 3.54}, "neighbours": {"Y": "18 Mg at 3.54 to 3.86 Å and 2 Zn at 3.86 Å", "Mg1": "2 Zn at 2.86 Å, 8 Mg (4 at 2.93 and 4 at 3.04 Å) and 2 Y at 3.82 Å [icosahedron]", "Mg2": "10 Mg at 2.86 to 3.14 Å and 2 Y at 3.86 Å [icosahedron]", "Mg3": "1 Zn at 2.85 Å, 9 Mg at 2.93 to 3.37 Å and 2 Y at 3.56 and 3.59 Å [distorted icosahedron]", "Mg4": "12 Mg at 3.03 to 3.63 Å, 1 Zn at 3.04 Å and 1 Y at 3.54 Å", "Zn": "10 Mg (4 at 2.85, 2 at 2.86 and 4 at 3.04 Å) and 2 Y at 3.86 Å [icosahedron]"}, "lowest_mixture_of_other_formulas": [{"formula": "Mg", "share_of_atoms": 0.646}, {"formula": "Y5Mg13Zn5", "space_group": "Cmcm", "share_of_atoms": 0.354, "formation_energy_eV_per_atom": -0.215, "structure_is_by_analogy": true}], "energy_above_that_mixture_meV_per_atom": 23}, "structure": {"cell": {"a": 5.727, "b": 14.347, "c": 7.638, "beta": 111.05}, "sites": [["Y", "2a", 0, 0, 0], ["Mg", "2c", 0, 0, 0.5], ["Mg", "4e", 0.25, 0.25, 0], ["Mg", "8j", 0.1001, 0.3966, 0.2157], ["Mg", "8j", 0.18, 0.1724, 0.3556], ["Zn", "2d", 0, 0.5, 0.5]], "relaxed_in": "r²SCAN", "before_relaxation": {"source": "a calculated one from the Alexandria database", "space_group": "C2/m", "cell": {"a": 5.854, "b": 14.27, "c": 7.632, "beta": 111.37}, "sites": [["Y", "2a", 0, 0, 0], ["Mg", "2c", 0, 0, 0.5], ["Mg", "4e", 0.25, 0.25, 0], ["Mg", "8j", 0.1006, 0.3959, 0.2165], ["Mg", "8j", 0.1798, 0.172, 0.3547], ["Zn", "2d", 0, 0.5, 0.5]]}}, "notes_on_the_results": {"notes": ["No lower state came from starting with parallel or opposed spins."]}, "run_times": {"relaxation_and_ground_state": ["The learned potential PET-MAD, first guess at the structure, which DFT may not use (13 atoms): 13 s on 4 vCPUs (AMD EPYC).", "r²SCAN single point, 4 runs (13 atoms): from 12 s (144 k-points, light settings) to 19 s (36 k-points, spin-polarised) on 4 vCPUs (AMD EPYC), summing to 59 s.", "r²SCAN single point, 8 runs: from 6 s (13 atoms, 160 k-points, light settings) to 19 s (26 atoms, 60 k-points, spin-polarised, light settings) on 16 vCPUs (AMD EPYC), summing to 1.7 min.", "r²SCAN relaxation, 2 runs (13 atoms, 4 steps): 11 s (160 k-points) and 19 s (375 k-points) on 16 vCPUs (AMD EPYC).", "r²SCAN single point with band energies (13 atoms, 192 k-points, bands at 243 k-points): 13 s on 16 vCPUs (AMD EPYC).", "Together these used 44 vCPU-minutes."]}}